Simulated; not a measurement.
{"formula": "BaSn2F6", "space_group": "C2/c", "property": "orbital make-up of the electronic states", "method": {"name": "r²SCAN, with Löwdin's projections of the states", "program": "our DFT code", "known_error": "In our tests on 61 crystals, our DFT code and VASP agreed within 0.05 eV on a centre and 1 point on a share nine times in ten, but another choice of orbitals often changes a share by 10 to 60% of itself, and typically moves a centre by 0.1 eV, or by 0.3 for an early metal's d and 0.7 for a metal's p."}, "notes": ["Our DFT code projects the states on free atoms' orbitals, made orthogonal by Löwdin's method, and our own script averages over energy, so counts and shares are approximate.", "A shell's centre is the mean energy of the middle 80% of its filled states, over all its element's atoms, and its marks are the means around their 10% and 90% points. Its count includes its share of the bonds, so a formally empty shell has one too.", "What a shell has below the lowest energy that is counted, as in the 2s bands of N, O and F, is left out, so its count can be short.", "Energies are from the valence-band top, and states are counted down to −12 eV, or −17 for Ba 5p and Sn 5s. A shell may have gaps between its marks, so its centre is a mean and needn't be a level. Weight in a distant band can pull a mark far out, and the centre too.", "The shares of the highest filled and the lowest empty state are means over any states that are degenerate with them. Those within 0.3 eV can differ, since a flatter band nearby can outweigh that state.", "The rest of the states lies in shells that aren't named, such as most elements' outer s, or in no orbital, as between the atoms. Most metals' empty p shells aren't projected on, so their neighbours' counts and shares take in part of that weight.", "The empty d shell of Ba is projected on for the shares, and not for the counts.", "The d shell of Ba is wide enough to take in part of the neighbours' states, so its weight in the filled states can be too high.", "These states are calculated without spin–orbit coupling, which would split Ba 5p and Sn 5p.", "The remaining notes are on the crystal's structure and ground state.", "The gap of a halide in r²SCAN is typically 25 to 35% too narrow, by our tests."], "values": {"filled_shells": {"Ba 5p": {"electrons_per_atom": 5.9, "centre_eV": -10.8, "lower_mark_eV": -10.9, "upper_mark_eV": -9.7}, "Sn 5s": {"electrons_per_atom": 1.6, "centre_eV": -3.11, "lower_mark_eV": -6.9, "upper_mark_eV": -0.1}, "Sn 5p": {"electrons_per_atom": 0.9, "centre_eV": -2.99, "lower_mark_eV": -5.0, "upper_mark_eV": -0.3}, "F 2p": {"electrons_per_atom": 5.7, "centre_eV": -3.69, "lower_mark_eV": -5.5, "upper_mark_eV": -2.7}}, "shares_within_0.3_eV_of_the_valence_band_top_percent": {"Sn 5s": 52, "F 2p": 30, "Sn 5p": 15, "Ba 5d": 1, "the rest": 2}, "shares_within_0.3_eV_of_the_conduction_band_bottom_percent": {"Sn 5p": 69, "F 2p": 9, "Ba 5d": 5, "Sn 5s": 1, "the rest": 16}, "shares_of_the_highest_filled_state_percent": {"Sn 5s": 55, "F 2p": 30, "Sn 5p": 14, "Ba 5d": 1, "the rest": 1}, "shares_of_the_lowest_empty_state_percent": {"Sn 5p": 66, "F 2p": 8, "Ba 5d": 5, "Sn 5s": 1, "the rest": 20}}, "structure": {"cell": {"a": 11.934, "b": 8.185, "c": 8.412, "beta": 126.37}, "sites": [["Ba", "4e", 0, 0.1396, 0.25], ["Sn", "8f", 0.1615, 0.4064, 0.7434], ["F", "8f", 0.0866, 0.3648, 0.1184], ["F", "8f", 0.14, 0.0066, 0.6082], ["F", "8f", 0.1941, 0.3821, 0.5268]], "relaxed_in": "r²SCAN", "starting_structure": "a calculated one from the Alexandria database"}, "ground_state": {"method": "r²SCAN", "program": "our DFT code", "energy_above_hull_meV_per_atom": 0, "magnetic_order": "none"}, "notes_on_the_results": {"notes": ["The highest energy at which Ba 5p holds most of the states is −10.64 eV, and the next band begins 3.45 eV above that."]}, "run_times": {"this_property": ["Our DFT code, r²SCAN single point with density of states, 2 runs (18 atoms, 5×5×5 k-mesh, 10×10×10 k-mesh for the density of states): 63 to 67 s each on 16 vCPUs (AMD EPYC).", "Of these, the runs added for the analysis of the shells (methods run: r²SCAN) used 17 vCPU-minutes.", "Of these, the runs added for the analysis of the band edges (methods run: r²SCAN) used 18 vCPU-minutes.", "A calculation may also rest on runs that weren't added for it."]}}